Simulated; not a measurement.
{"formula": "Co3Ge", "space_group": "Fm-3m", "property": "magnetocrystalline anisotropy and orbital moments", "method": {"name": "r²SCAN with spin–orbit coupling, by second variation with a local stand-in for r²SCAN's exchange–correlation kernel in the spins' response", "program": "dft", "known_error": "We haven't tested its orbital moments against measurements."}, "notes": ["These values belong to the calculated collinear order, which may well not be the real one, and another order would have others.", "Orbital moments are means over a site's atoms, within atomic spheres, in second variation, and positive where parallel to the atom's spin.", "The finest k-mesh has 1,024 points, with 39 empty bands and a smearing of 0.1 eV.", "An element's sites are numbered as they come in the structure.", "The remaining notes are on the crystal's structure and ground state.", "r²SCAN puts the magnetic metals Cr, Fe and Co too low in energy beside many of their compounds, so one that has been made can seem unstable, most of all where that element is among its competing phases.", "r²SCAN can give a metal moments that are too large, or that the real one lacks, and can choose the wrong order."], "caution": "The crystal's structure or ground state is in some doubt; see the notes after the results.", "values": {"anisotropy_constant_MJ_per_m3": null, "spin_magnetisation_T": 1.12, "orbital_moments_μB": {"spins along a": {"Co1": 0.099, "Co2": 0.038}}}, "structure": {"cell": {"a": 5.652}, "sites": [["Co", "4a", 0, 0, 0], ["Co", "8c", 0.25, 0.25, 0.25], ["Ge", "4b", 0.5, 0.5, 0.5]], "relaxed_in": "r²SCAN", "starting_structure": "a calculated one from the Open Quantum Materials Database"}, "ground_state": {"method": "r²SCAN", "program": "dft", "energy_above_hull_meV_per_atom": 34, "magnetic_order": "ferromagnetic"}, "notes_on_the_results": {"notes": ["Spin–orbit coupling is added to the collinear state by second variation. In r²SCAN the spin moments within atomic spheres are Co1 1.81, Co2 1.42 μB.", "The crystal and its order are cubic, so to second order in the coupling no direction is favoured. The fourth-order constant that is left isn't calculated. In a metal it is usually some hundredths of a MJ/m³, but can be much more where an atom has a large orbital moment.", "The remaining notes are on the crystal's structure and ground state.", "Learned potentials relaxed some other structures of this formula and put them higher, and DFT didn't calculate them, so one may still be lower."]}, "run_times": {"this_property": ["r²SCAN single point with force-theorem magnetic anisotropy (4 atoms, 1,024 k-points, spin-polarised): 21 s on 4 vCPUs (AMD EPYC)."]}}